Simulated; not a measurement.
{"material": "amorphous InLaO₃ on 4H-SiC", "family": "amorphous insulators on GaN and silicon carbide", "design": {"channel": "4H-SiC", "host": "La", "guest": "In", "share": 0.5, "nitrogen": 0}, "what": "one cell of amorphous InLaO₃", "formula": "In20La20O60", "method": "Quenched from the melt with the learned potential PET-MAD, which also gave the vibrations, and relaxed with its cell in r²SCAN (our DFT code). The gap with vibrations is from one snapshot, so its difference from the gap at rest is noisy. A gap is at Γ. It passes over one filled level for every 20 anions, and up to as many empty ones that are spread over fewer than ten atoms. The optical permittivity is from r²SCAN in VASP.", "check_against_measurements": {"summary": "Barriers for holes were compared with 18 photoemission values from three groups, mostly of simple oxides on GaN. A change of insulator within one group's values was 0.63 eV off, against 1.03 eV for predicting no change, but among the metal oxides alone it was hardly better than predicting no change. Barriers for electrons failed the same check (1.6 eV off, no better than no change), and oxynitrides, the interface's own dipole and the other properties are unchecked.", "properties": {"barrier for holes": {"bar": "missed, with an error in a change of 0.63 eV, where 0.5 was allowed and predicting no change gives 1.03", "least_change_taken_as_resolved": "0.65 eV"}}, "failed": {"barrier for electrons": "an error in a change of 1.63 eV, against a bar of 0.50 and 1.60 for predicting no change"}}, "known_limit": "Against 12 measured cases on GaN and SiC, ten of this method's conduction edges were within about 0.8 eV, as often high as low. MgO's was about 3 eV too low, and that of an oxide of Al and Ti 1.5 eV too high. So a change in the barrier for electrons between insulators was no better than predicting none.", "caveats": ["By our own rule, a cell is partly crystallised if its cations' strongest Bragg peak is over half a perfect crystal's. Glassy ones have 0.15 to 0.4 of it, and some lie between.", "The hybrid's gaps of these glasses can miss those of real films by about 2 eV either way. Silica's is 9.9 eV against a measured 8.9 (Afanas'ev and Stesmans, 2000), and MgO's barriers on GaN are 2.3 eV for holes and 0.1 for electrons, against a measured 1.2 and 2.8 (Supardan and colleagues, 2019)."], "quench_ps": 13.8, "partly_crystallised": false, "density_g_cm3": 6.269, "optical_permittivity_zz": 4.144, "gap_ev": {"r2scan": 2.316, "hse06": 3.257, "dielectric_dependent_pbe0": 3.911, "dielectric_dependent_pbe0_with_vibrations": 3.684}, "cations": {"In": {"anions_around": 5.15, "median_bond_angstrom": 2.14}, "La": {"anions_around": 6.75, "median_bond_angstrom": 2.495}}, "largest_force_left_ev_angstrom": 0.04, "structure_from_learned_potential": {"lattice_angstrom": [[11.676, 0.0, 0.0], [0.0, 11.676, 0.0], [0.0, 0.0, 11.676]], "sites_fractional": [["O", 0.0425, 0.3965, 0.1863], ["In", 0.7649, 0.9865, 0.3239], ["In", 0.3791, 0.8091, 0.1016], ["In", 0.7138, 0.9929, 0.8147], ["O", 0.132, 0.7134, 0.9414], ["O", 0.6233, 0.9177, 0.4164], ["O", 0.6382, 0.1174, 0.9329], ["In", 0.9327, 0.4288, 0.3309], ["In", 0.5821, 0.7889, 0.2955], ["La", 0.5791, 0.6156, 0.8677], ["O", 0.9351, 0.2423, 0.967], ["O", 0.3711, 0.4394, 0.6139], ["In", 0.5407, 0.041, 0.0723], ["La", 0.2749, 0.3752, 0.7802], ["O", 0.8369, 0.7532, 0.4795], ["O", 0.2618, 0.9168, 0.1761], ["O", 0.9803, 0.8853, 0.7688], ["O", 0.2817, 0.2384, 0.5044], ["In", 0.7935, 0.1497, 0.0462], ["O", 0.9132, 0.5858, 0.2474], ["La", 0.9213, 0.7416, 0.9162], ["In", 0.965, 0.5584, 0.606], ["O", 0.092, 0.7634, 0.287], ["O", 0.9564, 0.6154, 0.7701], ["O", 0.9404, 0.9544, 0.3574], ["La", 0.01, 0.0711, 0.8448], ["O", 0.9322, 0.5525, 0.0061], ["La", 0.9591, 0.8845, 0.5615], ["O", 0.6674, 0.2501, 0.6338], ["In", 0.9755, 0.1424, 0.3696], ["O", 0.3292, 0.6841, 0.7404], ["O", 0.3632, 0.2352, 0.8893], ["La", 0.7599, 0.4991, 0.1033], ["O", 0.4147, 0.7512, 0.2736], ["O", 0.1257, 0.1358, 0.2691], ["O", 0.4304, 0.0586, 0.6508], ["O", 0.5869, 0.6066, 0.6621], ["In", 0.7457, 0.8477, 0.0789], ["O", 0.7013, 0.2964, 0.0944], ["O", 0.7597, 0.411, 0.2923], ["O", 0.8879, 0.3696, 0.7061], ["La", 0.2303, 0.071, 0.6085], ["La", 0.4213, 0.8784, 0.7818], ["O", 0.8566, 0.49, 0.4895], ["La", 0.3234, 0.1657, 0.3021], ["O", 0.1606, 0.893, 0.5726], ["In", 0.7868, 0.1278, 0.5861], ["O", 0.1751, 0.4701, 0.9222], ["O", 0.4716, 0.1864, 0.1506], ["In", 0.4763, 0.9868, 0.4924], ["O", 0.5557, 0.3903, 0.4171], ["O", 0.9129, 0.1353, 0.1886], ["La", 0.5173, 0.3296, 0.9959], ["O", 0.4225, 0.4827, 0.8867], ["O", 0.4103, 0.9727, 0.973], ["O", 0.9753, 0.1117, 0.5604], ["O", 0.3132, 0.995, 0.4219], ["O", 0.4582, 0.8147, 0.571], ["O", 0.2242, 0.9791, 0.8001], ["In", 0.0477, 0.2335, 0.1202], ["O", 0.6944, 0.0529, 0.1735], ["O", 0.8231, 0.966, 0.961], ["O", 0.7557, 0.8146, 0.2542], ["O", 0.5084, 0.149, 0.4101], ["O", 0.5575, 0.4937, 0.1142], ["In", 0.283, 0.087, 0.9327], ["La", 0.9908, 0.4319, 0.8712], ["La", 0.2231, 0.4252, 0.4627], ["La", 0.0753, 0.9455, 0.173], ["O", 0.3181, 0.3752, 0.2976], ["In", 0.7437, 0.3014, 0.7848], ["La", 0.6386, 0.2477, 0.283], ["O", 0.1063, 0.4399, 0.6425], ["In", 0.0157, 0.2841, 0.6156], ["O", 0.2929, 0.6232, 0.1211], ["In", 0.9144, 0.7478, 0.315], ["O", 0.3215, 0.6059, 0.4446], ["O", 0.067, 0.6926, 0.5567], ["In", 0.69, 0.5009, 0.4387], ["La", 0.0877, 0.6029, 0.1293], ["O", 0.8237, 0.1373, 0.7724], ["In", 0.4196, 0.6173, 0.5953], ["O", 0.6186, 0.8425, 0.7913], ["O", 0.4254, 0.7353, 0.945], ["O", 0.1271, 0.1001, 0.0185], ["O", 0.7869, 0.1474, 0.4066], ["O", 0.7573, 0.9595, 0.6316], ["O", 0.1204, 0.2122, 0.7462], ["La", 0.4288, 0.5377, 0.2637], ["O", 0.0228, 0.311, 0.4328], ["O", 0.5974, 0.6441, 0.4006], ["O", 0.5639, 0.8647, 0.1237], ["La", 0.144, 0.7563, 0.7337], ["La", 0.4825, 0.274, 0.5653], ["In", 0.2945, 0.6091, 0.9384], ["O", 0.9359, 0.8065, 0.1099], ["La", 0.2523, 0.7989, 0.4029], ["O", 0.7284, 0.6902, 0.9924], ["O", 0.6801, 0.4255, 0.8877], ["La", 0.6626, 0.7767, 0.5805]]}, "structure_after_r2scan": {"lattice_angstrom": [[12.046, -0.114, 0.125], [-0.114, 11.391, -0.038], [0.125, -0.038, 11.651]], "sites_fractional": [["O", 0.0453, 0.3987, 0.1896], ["In", 0.7676, 0.986, 0.3237], ["In", 0.3775, 0.8102, 0.1062], ["In", 0.7148, 0.9937, 0.8151], ["O", 0.1304, 0.7148, 0.9434], ["O", 0.6229, 0.9229, 0.4176], ["O", 0.6373, 0.1144, 0.9331], ["In", 0.929, 0.4293, 0.33], ["In", 0.58, 0.7921, 0.2953], ["La", 0.5788, 0.621, 0.8711], ["O", 0.9401, 0.2434, 0.9688], ["O", 0.3712, 0.4391, 0.6171], ["In", 0.5432, 0.0391, 0.0722], ["La", 0.28, 0.3711, 0.7853], ["O", 0.8325, 0.7525, 0.4778], ["O", 0.2623, 0.9211, 0.1838], ["O", 0.9853, 0.8852, 0.7685], ["O", 0.282, 0.2366, 0.5064], ["In", 0.7974, 0.1498, 0.0461], ["O", 0.9113, 0.5853, 0.2418], ["La", 0.9226, 0.7427, 0.9191], ["In", 0.9614, 0.5507, 0.606], ["O", 0.0887, 0.7583, 0.2832], ["O", 0.9618, 0.6169, 0.7699], ["O", 0.9377, 0.9515, 0.3547], ["La", 0.004, 0.0733, 0.8451], ["O", 0.9322, 0.5492, 0.0037], ["La", 0.9586, 0.8803, 0.5606], ["O", 0.6666, 0.2512, 0.6309], ["In", 0.9744, 0.1447, 0.3679], ["O", 0.3235, 0.6835, 0.7447], ["O", 0.3612, 0.2296, 0.8935], ["La", 0.7606, 0.4999, 0.0999], ["O", 0.416, 0.7551, 0.2773], ["O", 0.1248, 0.1372, 0.2687], ["O", 0.4319, 0.0655, 0.6499], ["O", 0.5801, 0.609, 0.6663], ["In", 0.7453, 0.852, 0.081], ["O", 0.7039, 0.2955, 0.0891], ["O", 0.761, 0.4101, 0.2899], ["O", 0.8926, 0.3744, 0.7009], ["La", 0.2359, 0.067, 0.6133], ["La", 0.4242, 0.8796, 0.7845], ["O", 0.8512, 0.4906, 0.4879], ["La", 0.3228, 0.1612, 0.3017], ["O", 0.1553, 0.8922, 0.5675], ["In", 0.7874, 0.1293, 0.585], ["O", 0.1772, 0.4685, 0.924], ["O", 0.4759, 0.1866, 0.1527], ["In", 0.4748, 0.9861, 0.4921], ["O", 0.5578, 0.393, 0.4133], ["O", 0.914, 0.1369, 0.1894], ["La", 0.5196, 0.3271, 0.9933], ["O", 0.4216, 0.4808, 0.8907], ["O", 0.4072, 0.9717, 0.9831], ["O", 0.9699, 0.1111, 0.5572], ["O", 0.3167, 0.9902, 0.4251], ["O", 0.4594, 0.8156, 0.5767], ["O", 0.2355, 0.9672, 0.8001], ["In", 0.0492, 0.2337, 0.1197], ["O", 0.6983, 0.0475, 0.1709], ["O", 0.8234, 0.9689, 0.9572], ["O", 0.7509, 0.8099, 0.2548], ["O", 0.5035, 0.1496, 0.4055], ["O", 0.5586, 0.4888, 0.1193], ["In", 0.28, 0.0779, 0.9383], ["La", 0.9989, 0.4314, 0.868], ["La", 0.2232, 0.4243, 0.467], ["La", 0.0787, 0.9438, 0.1736], ["O", 0.3197, 0.3743, 0.3004], ["In", 0.7449, 0.3111, 0.7766], ["La", 0.6373, 0.2465, 0.2809], ["O", 0.1081, 0.4401, 0.6472], ["In", 0.0196, 0.2808, 0.6158], ["O", 0.2913, 0.628, 0.1219], ["In", 0.9104, 0.7504, 0.3102], ["O", 0.3196, 0.6078, 0.4491], ["O", 0.0611, 0.6883, 0.5517], ["In", 0.6923, 0.5057, 0.4323], ["La", 0.0887, 0.6018, 0.126], ["O", 0.8227, 0.1445, 0.7716], ["In", 0.4186, 0.6205, 0.5982], ["O", 0.6165, 0.8421, 0.7911], ["O", 0.4267, 0.7364, 0.9464], ["O", 0.1242, 0.097, 0.0151], ["O", 0.7884, 0.1504, 0.4057], ["O", 0.7628, 0.956, 0.6345], ["O", 0.1197, 0.2075, 0.7443], ["La", 0.4297, 0.5369, 0.2651], ["O", 0.022, 0.3178, 0.4339], ["O", 0.5933, 0.6452, 0.4011], ["O", 0.5644, 0.8608, 0.1215], ["La", 0.1434, 0.753, 0.7308], ["La", 0.4847, 0.277, 0.5622], ["In", 0.2948, 0.6125, 0.9368], ["O", 0.932, 0.8142, 0.1123], ["La", 0.2459, 0.7964, 0.3971], ["O", 0.7323, 0.6917, 0.9901], ["O", 0.6755, 0.4293, 0.8846], ["La", 0.6604, 0.7785, 0.5788]]}, "run_times": ["r²SCAN and HSE06 on the channel's crystal in our DFT code (8 atoms): 8 s on 16 vCPUs (Intel Xeon).", "melt, quench and vibrations of the glass with PET-MAD, 6 runs (100 atoms): 862 to 1,964 s each on 4 vCPUs (AMD EPYC, Intel Xeon).", "r²SCAN relaxation of the glass in our DFT code, 6 runs (100 atoms): 172 to 938 s each on 16 vCPUs (AMD EPYC, Intel Xeon).", "levels of the glass in our DFT code, once with HSE06 and twice with dielectric-dependent PBE0, 6 runs (100 atoms): 306 to 519 s each on 16 vCPUs (AMD EPYC, Intel Xeon).", "melt and quench of the insulator on the channel with PET-MAD, 10 runs (275 atoms): 646 to 1,618 s each on 16 vCPUs (AMD EPYC, Intel Xeon).", "r²SCAN relaxation of the stack in our DFT code, 10 runs (371 atoms): 220 to 592 s each on 16 vCPUs (AMD EPYC, Intel Xeon)."]}